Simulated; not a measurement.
{"formula": "MgAg2Ga6", "space_group": "P6/mmm", "property": "Bader charges", "method": {"name": "r²SCAN, with Bader's analysis of the density", "program": "our DFT code", "known_error": "In our tests on over 100 crystals, our DFT code's and VASP's mean charges of an element differed by 0.01 e in the median, and by about 0.3 e at most, in perchlorates, where our DFT code's match a calculation with all the electrons."}, "notes": ["A Bader charge is not an oxidation state: in a salt it's usually smaller, and in an alloy it also counts how the atoms share the space.", "Our own script averages the atoms' charges, and gives any maximum of the density on a bond between two like atoms of a non-metal or metalloid to those atoms.", "Electrons between the atoms, as in an electride, count as an atom's unless the density has a maximum there."], "values": {"mean_charges_e": {"Mg": 1.54, "Ag": -0.06, "Ga": -0.24}, "mean_basin_volumes_Å3": {"Mg": 6.7, "Ag": 18.5, "Ga": 19.4}}, "structure": {"cell": {"a": 8.015, "c": 2.881}, "sites": [["Mg", "1a", 0, 0, 0], ["Ag", "2c", "1/3", "2/3", 0], ["Ga", "6k", 0.3348, 0, 0.5]], "relaxed_in": "r²SCAN", "starting_structure": "a calculated one from the Alexandria database"}, "ground_state": {"method": "r²SCAN", "program": "our DFT code", "energy_above_hull_meV_per_atom": 135, "magnetic_order": "none"}, "run_times": {"this_property": ["Our DFT code, r²SCAN single point with Bader charges (9 atoms, 612 k-points): 35 s on 4 vCPUs (Intel Xeon)."]}}